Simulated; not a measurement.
{"series": "C on Al's site in Al2O3, at each charge, as a scatterer of heat", "what_changes": "the charge", "about": "These values are gathered from the members' own records, and the series may have further members that aren't given here. A pair of members is compared in the methods that have both. The methods disagree on it if two put it in opposite orders, each by more than any stated margin, and it's otherwise too close to tell if one is within that margin. Signs are counted likewise. A percentage is null where the mean size is within the margin. Agreement between methods doesn't show that they're right.", "quantities": [{"quantity": "the thermal resistivity that 1e20 defects per cm³ add at 300 K, in m K/kW", "methods_and_checks": ["Each value is from VASP's force constants in that method, our T-matrix for one defect, and phono3py's Boltzmann equation, with our own sum over the three lowest branches. HSE06 and PBEsol take part of their force constants from r²SCAN, so the three aren't independent. Scattering by free carriers is left out, and for dopants that give them the measured added resistivity is typically four times r²SCAN's. For other impurities r²SCAN's is typically off by a factor of 1.6, either way. Both missed our pass mark of 1.5. Defects nearly always lower the conductivity, so the tally of signs says little here."], "members": [{"member": "a charge of +1", "note": "In r²SCAN the guest has moved 0.8 Å off the site of the Al that it replaces, so it isn't a plain substitution.", "r²SCAN": 7.85, "HSE06": 7.97, "PBEsol": 8.27}, {"member": "a charge of 0", "note": "In r²SCAN the guest has moved 0.7 Å off the site of the Al that it replaces, so it isn't a plain substitution.", "r²SCAN": 4.84, "HSE06": 5.21, "PBEsol": 5.2}, {"member": "a charge of −1", "note": "In r²SCAN the guest has moved 1.4 Å off the site of the Al that it replaces, so it isn't a plain substitution, and is more like an interstitial beside a vacancy.", "r²SCAN": 7.02, "HSE06": 7.66, "PBEsol": 7.44}], "agreement": {"all methods": {"on_each_member's_sign": {"agree": 3, "disagree": 0}, "on_each_pair's_order": {"agree": 3, "disagree": 0}}, "HSE06 against r²SCAN": {"on_each_member's_sign": {"agree": 3, "disagree": 0}, "on_each_pair's_order": {"agree": 3, "disagree": 0}, "mean_difference": 0.377, "mean_absolute_difference_as_percent_of_the_mean_size": 5.7, "mean_absolute_difference_in_changes_between_members_as_percent_of_their_mean_size": 17.3}, "PBEsol against r²SCAN": {"on_each_member's_sign": {"agree": 3, "disagree": 0}, "on_each_pair's_order": {"agree": 3, "disagree": 0}, "mean_difference": 0.4, "mean_absolute_difference_as_percent_of_the_mean_size": 6.1, "mean_absolute_difference_in_changes_between_members_as_percent_of_their_mean_size": 2.0}}}, {"quantity": "the fall in the conductivity, as a mean over directions, at 300 K with 1e20 defects per cm³, in per cent", "methods_and_checks": ["Each value is from VASP's force constants in that method, our T-matrix for one defect, and phono3py's Boltzmann equation, with our own sum over the three lowest branches. HSE06 and PBEsol take part of their force constants from r²SCAN, so the three aren't independent. Scattering by free carriers is left out, and for dopants that give them the measured added resistivity is typically four times r²SCAN's. For other impurities r²SCAN's is typically off by a factor of 1.6, either way. Both missed our pass mark of 1.5. Defects nearly always lower the conductivity, so the tally of signs says little here."], "members": [{"member": "a charge of +1", "note": "In r²SCAN the guest has moved 0.8 Å off the site of the Al that it replaces, so it isn't a plain substitution.", "r²SCAN": 23.4, "HSE06": 22.6, "PBEsol": 22.9}, {"member": "a charge of 0", "note": "In r²SCAN the guest has moved 0.7 Å off the site of the Al that it replaces, so it isn't a plain substitution.", "r²SCAN": 15.8, "HSE06": 16.0, "PBEsol": 15.7}, {"member": "a charge of −1", "note": "In r²SCAN the guest has moved 1.4 Å off the site of the Al that it replaces, so it isn't a plain substitution, and is more like an interstitial beside a vacancy.", "r²SCAN": 21.4, "HSE06": 21.9, "PBEsol": 21.1}], "agreement": {"margin": 1.0, "all methods": {"on_each_member's_sign": {"agree": 3, "disagree": 0}, "on_each_pair's_order": {"agree": 2, "disagree": 0, "too_close_to_tell": 1}}, "HSE06 against r²SCAN": {"on_each_member's_sign": {"agree": 3, "disagree": 0}, "on_each_pair's_order": {"agree": 2, "disagree": 0, "too_close_to_tell": 1}, "mean_difference": -0.0333, "mean_absolute_difference_as_percent_of_the_mean_size": 2.5, "mean_absolute_difference_in_changes_between_members_as_percent_of_their_mean_size": 17.1}, "PBEsol against r²SCAN": {"on_each_member's_sign": {"agree": 3, "disagree": 0}, "on_each_pair's_order": {"agree": 3, "disagree": 0}, "mean_difference": -0.3, "mean_absolute_difference_as_percent_of_the_mean_size": 1.5, "mean_absolute_difference_in_changes_between_members_as_percent_of_their_mean_size": 5.3}}}, {"quantity": "the guest's mean stiffness against being moved alone, as a change in per cent from that of the atom that it replaces", "methods_and_checks": ["Each value is from VASP's force constants in that method, our T-matrix for one defect, and phono3py's Boltzmann equation, with our own sum over the three lowest branches. HSE06 and PBEsol take part of their force constants from r²SCAN, so the three aren't independent. Scattering by free carriers is left out, and for dopants that give them the measured added resistivity is typically four times r²SCAN's. For other impurities r²SCAN's is typically off by a factor of 1.6, either way. Both missed our pass mark of 1.5."], "members": [{"member": "a charge of +1", "note": "In r²SCAN the guest has moved 0.8 Å off the site of the Al that it replaces, so it isn't a plain substitution.", "r²SCAN": 139.0, "HSE06": 159.0, "PBEsol": 144.0}, {"member": "a charge of 0", "note": "In r²SCAN the guest has moved 0.7 Å off the site of the Al that it replaces, so it isn't a plain substitution.", "r²SCAN": 40.0, "HSE06": 56.0, "PBEsol": 45.0}, {"member": "a charge of −1", "note": "In r²SCAN the guest has moved 1.4 Å off the site of the Al that it replaces, so it isn't a plain substitution, and is more like an interstitial beside a vacancy.", "r²SCAN": 22.0, "HSE06": 40.0, "PBEsol": 27.0}], "agreement": {"margin": 2.0, "all methods": {"on_each_member's_sign": {"agree": 3, "disagree": 0}, "on_each_pair's_order": {"agree": 3, "disagree": 0}}, "HSE06 against r²SCAN": {"on_each_member's_sign": {"agree": 3, "disagree": 0}, "on_each_pair's_order": {"agree": 3, "disagree": 0}, "mean_difference": 18.0, "mean_absolute_difference_as_percent_of_the_mean_size": 26.9, "mean_absolute_difference_in_changes_between_members_as_percent_of_their_mean_size": 3.4}, "PBEsol against r²SCAN": {"on_each_member's_sign": {"agree": 3, "disagree": 0}, "on_each_pair's_order": {"agree": 3, "disagree": 0}, "mean_difference": 5.0, "mean_absolute_difference_as_percent_of_the_mean_size": 7.5, "mean_absolute_difference_in_changes_between_members_as_percent_of_their_mean_size": 0.0}}}]}